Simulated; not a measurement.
{"formula": "TiFeGe2", "space_group": "Pbam", "property": "orbital make-up of the electronic states", "method": {"name": "r²SCAN, with Löwdin's projections of the states", "program": "our DFT code", "known_error": "In our tests on 61 crystals, our DFT code and VASP agreed within 0.05 eV on a centre and 1 point on a share nine times in ten, but another choice of orbitals often changes a share by 10 to 60% of itself, and typically moves a centre by 0.1 eV, or by 0.3 for an early metal's d and 0.7 for a metal's p."}, "notes": ["Our DFT code projects the states on free atoms' orbitals, made orthogonal by Löwdin's method, and our own script averages over energy, so counts and shares are approximate.", "A shell's centre is the mean energy of the middle 80% of its filled states, over all its element's atoms, and its marks are the means around their 10% and 90% points. Its count includes its share of the bonds, so a formally empty shell has one too.", "Energies are from the Fermi level, and states are counted down to −12 eV, or −17 for Ti 3d, Ge 4s and Ge 4p. A shell may have gaps between its marks, so its centre is a mean and needn't be a level. Weight in a distant band can pull a mark far out, and the centre too.", "Densities of states are of both spins, and are converged to about 5%, except beside narrow peaks and in dips. Those at the Fermi level are averaged over about 0.1 eV, so beside a steep edge they take in its tail.", "The rest of the states lies in shells that aren't named, such as most elements' outer s, or in no orbital, as between the atoms. Most metals' empty p shells aren't projected on, so their neighbours' counts and shares take in part of that weight.", "The remaining notes are on the crystal's structure and ground state.", "r²SCAN puts the magnetic metals Cr, Fe and Co too low in energy beside many of their compounds, so one that has been made can seem unstable, most of all where that element is among its competing phases.", "r²SCAN can give a metal moments that are too large, or that the real one lacks, and can choose the wrong order."], "structure": {"cell": {"a": 8.986, "b": 9.809, "c": 7.842}, "sites": [["Ti", "4g", 0.1689, 0.1827, 0], ["Ti", "8i", 0.1696, 0.4546, 0.2414], ["Fe", "4e", 0, 0, 0.2447], ["Fe", "8i", 0.083, 0.7536, 0.2468], ["Ge", "4g", 0.0388, 0.6197, 0], ["Ge", "4g", 0.1375, 0.9036, 0], ["Ge", "4h", 0.0365, 0.6219, 0.5], ["Ge", "4h", 0.1367, 0.9102, 0.5], ["Ge", "8i", 0.1715, 0.1839, 0.3385]], "relaxed_in": "r²SCAN", "starting_structure": "a calculated one from the Materials Project"}, "values": {"filled_shells": {"Ti 3d": {"electrons_per_atom": 3.0, "centre_eV": -2.02, "lower_mark_eV": -5.8, "upper_mark_eV": -0.4}, "Fe 3d": {"electrons_per_atom": 6.9, "centre_eV": -2.69, "lower_mark_eV": -4.7, "upper_mark_eV": -0.8}, "Ge 4s": {"electrons_per_atom": 1.4, "centre_eV": -9.23, "lower_mark_eV": -12.0, "upper_mark_eV": -4.3}, "Ge 4p": {"electrons_per_atom": 3.0, "centre_eV": -3.95, "lower_mark_eV": -8.3, "upper_mark_eV": -1.3}}, "states_at_the_fermi_level_per_eV_per_atom": 0.5, "mean_states_per_eV_per_atom_in_ranges_from_the_fermi_level": {"−1.5 to 0 eV": 0.62, "−0.3 to 0 eV": 0.51, "0 to 0.3 eV": 0.46, "0 to 1.5 eV": 0.79}, "shares_at_the_fermi_level_percent": {"Ti 3d": 40, "Fe 3d": 37, "Ge 4p": 16, "Ge 4s": 3, "the rest": 4}, "states_at_the_fermi_level_per_eV_per_atom_of_its_element": {"Ti 3d": 0.8, "Fe 3d": 0.74, "Ge 4s": 0.028, "Ge 4p": 0.16}}, "ground_state": {"method": "r²SCAN", "program": "our DFT code", "energy_above_hull_meV_per_atom": 31, "magnetic_order": "antiferromagnetic"}, "notes_on_the_results": {"notes": ["Within 1.5 eV of the Fermi level the density of states, per eV and atom and averaged over about 0.1 eV, is highest (1.16) at +1.30 eV. Within 1.5 eV of the Fermi level it is lowest (0.43) at −0.45 eV."]}, "run_times": {"this_property": ["Our DFT code, r²SCAN single point with density of states (48 atoms, 80 k-points, 504-point k-mesh for the density of states, spin-polarised): 33 min on 16 vCPUs (AMD EPYC)."]}}